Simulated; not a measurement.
{"formula": "NaBiHgF6", "space_group": "P3", "property": "band gap", "method": {"name": "HSE06, without phonons or spin–orbit coupling, but for the values that name the coupling", "program": "dft"}, "notes": ["The change that spin–orbit coupling makes to the gap is from HSE06 made self-consistent with it."], "values": {"band_gap_eV": 4.73, "gap_type": "indirect", "valence_top_at": "A", "conduction_bottom_at": "Γ", "least_direct_gap_eV": 5.34, "least_direct_gap_at": "M", "band_gap_with_spin_orbit_eV": 4.59, "least_direct_gap_with_spin_orbit_eV": 5.05}, "structure": {"cell": {"a": 6.052, "c": 3.697}, "sites": [["Na", "1a", 0, 0, 0], ["Bi", "1b", "1/3", "2/3", 0.307], ["Hg", "1c", "2/3", "1/3", 0.7861], ["F", "3d", 0.0869, 0.393, 0.7943], ["F", "3d", 0.3765, 0.3016, 0.2894]], "relaxed_in": "r²SCAN", "starting_structure": "a calculated one, made by putting other elements into a structure from the Materials Project or the Crystallography Open Database and relaxing it with the learned potential PET-OMat"}, "ground_state": {"method": "r²SCAN", "program": "dft", "energy_above_hull_meV_per_atom": 0, "band_gap_eV": 3.62, "band_gap_with_spin_orbit_eV": 3.59, "magnetic_order": "none"}, "notes_on_the_results": {"on_the_method": {"known_error": "In our tests on ten ionic halides to which it gave 4 to 6 eV, HSE06 was 1.1 to 2.6 eV narrower than the measured band gap."}}, "run_times": {"this_property": ["HSE06 single point with band energies, 2 runs (9 atoms, 36 k-points): 5 s (bands at 1 k-point) and 11 s (bands at 2 k-points) on 16 vCPUs (AMD EPYC).", "HSE06+SOC single point with band energies (9 atoms, 36 k-points, bands at 1 k-point): 31 s on 16 vCPUs (AMD EPYC).", "Together these used 13 vCPU-minutes."]}}